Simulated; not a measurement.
{"formula": "CaPt2AlGe", "space_group": "P4/nmm", "property": "electric field gradients and quadrupole couplings", "method": {"name": "r²SCAN", "program": "dft", "known_error": "These runs use's own PAW data, which differ from the ground state's."}, "notes": ["The gradients are for atoms at rest. Vzz is the tensor's principal value of largest size. A coupling is the size of eQVzz/h, for the isotope's tabulated quadrupole moment Q (Stone, IAEA, INDC(NDS)-0833, 2021). A site's number counts its element's sites in the structure's order.", "Spin–orbit coupling is left out, which can move the gradients at and beside Pt. In our tests it moved some heavy elements' by next to nothing, and Bi's in Bi₂Se₃ by over half."], "caution": "Some of these results are doubtful; see the notes after them.", "values": {"sites": {"Ca": {"Vzz_1e21_V_per_m2": 0.98, "asymmetry": 0.0, "isotope": "43Ca", "quadrupole_coupling_size_MHz": 0.971, "highest_NQR_line_MHz": 0.208}, "Pt1": {"Vzz_1e21_V_per_m2": 1.82, "asymmetry": 0.0, "Vzz_axis": "along c"}, "Pt2": {"Vzz_1e21_V_per_m2": -10.5, "asymmetry": 0.0, "Vzz_axis": "along c (towards a neighbouring Ge)"}, "Al": {"Vzz_1e21_V_per_m2": -0.83, "asymmetry": 0.0, "isotope": "27Al", "quadrupole_coupling_size_MHz": 2.94, "highest_NQR_line_MHz": 0.883}, "Ge": {"Vzz_1e21_V_per_m2": -3.99, "asymmetry": 0.0, "isotope": "73Ge", "quadrupole_coupling_size_MHz": 18.9, "highest_NQR_line_MHz": 3.15}}}, "structure": {"origin_choice": 2, "cell": {"a": 4.137, "c": 10.807}, "sites": [["Ca", "2c", 0.25, 0.25, 0.2464], ["Pt", "2a", 0.75, 0.25, 0], ["Pt", "2c", 0.25, 0.25, 0.6349], ["Al", "2b", 0.75, 0.25, 0.5], ["Ge", "2c", 0.25, 0.25, 0.8654]], "relaxed_in": "r²SCAN", "starting_structure": "a calculated one from the Open Quantum Materials Database"}, "ground_state": {"method": "r²SCAN", "program": "dft", "energy_above_hull_meV_per_atom": 41, "magnetic_order": "none"}, "notes_on_the_results": {"notes": ["At Pt1, a coarser mesh of k-points changes the gradient by 10%.", "By Löwdin's projections in the DFT code, Pt1's d orbitals hold 8.99 electrons, and dxy + dx²−y² − (dxz + dyz)/2 − dz² is −0.05, with z along the axis of Vzz; Pt2's d orbitals hold 9.08 electrons, and dxy + dx²−y² − (dxz + dyz)/2 − dz² is +0.08, with z along the axis of Vzz. These counts move charge from anions to cations, so they compare only between sites with like neighbours, and to about 0.03 electron. A positive imbalance makes Vzz more positive, but uneven p orbitals, which aren't counted, often outweigh it.", "The gradient at Pt1 and Pt2 is what is left of large parts that cancel.", "At Ca, Al and Ge, a coarser mesh of k-points may change the gradient by up to a quarter, or by 0.04 × 10²¹ V/m² where it is small.", "We haven't compared a gradient at Pt1 and Pt2 with measurement, so the known error doesn't cover it."]}, "run_times": {"this_property": ["r²SCAN single point with electric field gradients (10 atoms, 2,250 k-points): 1.7 min on 4 vCPUs (Intel Xeon).", "r²SCAN single point with electric field gradients on a coarser k-mesh as a check (10 atoms, 968 k-points): 74 s on 4 vCPUs (Intel Xeon).", "r²SCAN single point (10 atoms, 486 k-points): 27 s on 4 vCPUs (AMD EPYC).", "Together these used 14 vCPU-minutes."]}}